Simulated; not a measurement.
{"formula": "ErRhGe", "space_group": "Pnma", "property": "plasma frequency and Fermi velocity", "method": {"name": "r²SCAN", "program": "Our DFT code and BoltzTraP2 26.3.1", "known_error": "In our tests on 28 metals, its plasma frequencies missed the measured ones by 13% in the median and were mostly too high, most of all in the magnets Fe and FeSn, at 1.7 and 2.6 times the measured."}, "notes": ["BoltzTraP2 interpolated the bands from 168 irreducible k-points. The sums over the Fermi surface are at 300 K, without spin–orbit coupling. The plasma frequency is Drude's, unscreened. All electrons are taken to have one mean free path λ, which isn't calculated. Correlations that make electrons heavier are left out.", "The remaining notes are on the crystal's structure and ground state.", "Er is calculated as trivalent, with its 4f electrons held in the core, so their moment and levels are left out. Its PAW file is pslibrary's, regenerated with an added f projector that was set by agreement with VASP."], "values": {"plasma_frequency_eV": 3.11, "rms_fermi_velocity_1e5_m_per_s": 4.3, "resistivity_times_mean_free_path_1e-16_ohm_m2": 22.9, "lowest_plasma_frequency_eV": 2.65, "highest_plasma_frequency_eV": 3.57, "resistivity_times_mean_free_path_along_best_axis_1e-16_ohm_m2": 16.7, "resistivity_times_mean_free_path_along_worst_axis_1e-16_ohm_m2": 29.1}, "structure": {"cell": {"a": 6.843, "b": 4.263, "c": 7.486}, "sites": [["Er", "4c", 0.0032, 0.25, 0.1966], ["Rh", "4c", 0.1552, 0.25, 0.5674], ["Ge", "4c", 0.2872, 0.25, 0.8946]], "relaxed_in": "r²SCAN", "starting_structure": "a calculated one from the Materials Project"}, "ground_state": {"method": "r²SCAN", "program": "our DFT code", "energy_above_hull_meV_per_atom": 0, "magnetic_order_without_4f_moments": "none"}, "notes_on_the_results": {"notes": ["The plasma frequency is 3.57 eV along b, 3.03 along c and 2.65 along a, with a root mean square of 3.11. On their own k-mesh, these sums have 0.36 states per eV and atom at the Fermi level.", "The resistivity times λ is 16.7 × 10⁻¹⁶ Ω m² along b, 27.2 along c and 29.1 along a, with a harmonic mean of 22.9."]}, "run_times": {"this_property": ["Our DFT code, r²SCAN single point with band energies, 3 runs (12 atoms, 224 k-points): from 9 s (bands at 69 k-points) to 19 s (bands at 320 k-points) on 16 vCPUs (AMD EPYC), summing to 44 s.", "BoltzTraP2, band interpolation and Boltzmann transport, 2 runs (12 atoms, 8 bands): 3 s (69 irreducible k-points) and 3 s (168 irreducible k-points) on 4 vCPUs (AMD EPYC).", "Together these used 12 vCPU-minutes."]}}